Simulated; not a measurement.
{"formula": "Si2ON2", "space_group": "Cmc2_1", "property": "a dopant's or impurity's charge states, levels and formation energy", "of": {"defect": "interstitial Au"}, "series": ["Guests between the atoms in Si2ON2 (Cmc2_1)", "Au between the atoms in different crystals"], "results": {"r²SCAN": {"method": {"name": "r²SCAN supercell at one k-point, searched from several starting structures in PBEsol, corrected for its size, and set against HSE06's band edges, with the energies of the states that are stable or nearly so from a larger supercell of 160 atoms", "program": "VASP 6.6.1 for the supercells and the alignment of the band edges, and our DFT code for the host's permittivities, gap in HSE06 and competing phases, with our own scripts for the search, the relaxations and the size correction", "known_error": "As it's run here, against 10 measured levels of interstitials (all in Si or Ge), this method was 0.08 eV off on average, or 7% of the gap (18% at worst), where guessing mid-gap is 27% off. Any that it didn't find in the gap (2) count as at its edge. That passed our mark. As it's run here, against 33 measured levels of 4d and 5d metals on a site (21 in Si or Ge), this method was 0.18 eV off on average, or 14% of the gap (35% at worst), and mostly too high, where guessing mid-gap is 26% off. Any that it didn't find in the gap (5) count as at its edge. That passed our mark. The tests of the method as it's run here weren't blind: the calculation, and our rules for which values count, were refined after results on those cases had been seen, though nothing was fitted to them. Formation energies were checked only for 8 interstitial 3d metals in Si, and were 0.43 eV (16%) from measured ones on average, and mostly too low.", "formation_energies": "They are VASP's, all lowered by 0.03 eV, which is our DFT code's difference from it on single points at a charge of +1, each with its own elements. That is because VASP's PAW files here are lighter."}, "values": {"host_band_gap_in_HSE06_eV": 6.62, "stable_charges": [2, 1, 0, -1], "further_charges_may_be_stable": true, "transition_levels": [{"charges": "+2/+1", "above_valence_band_eV": 0.09, "below_conduction_band_eV": 6.52}, {"charges": "+1/0", "above_valence_band_eV": 3.6, "below_conduction_band_eV": 3.02}, {"charges": "0/-1", "above_valence_band_eV": 3.99, "below_conduction_band_eV": 2.63}], "formation_energy_with_fermi_level_at_valence_band_top_eV": {"+2": 0.72, "+1": 0.81, "0": 4.41, "-1": 8.4}, "formation_energy_with_fermi_level_in_mid_gap_eV": 4.12, "growth_for_these_energies": {"favours_the_defect": "most", "chemical_potentials_from_elements_at_0_K_eV": {"Au": 0.0}, "in_equilibrium_with": ["elemental Au"]}, "unpaired_electrons": {"+2": 1, "+1": 0, "0": 1, "-1": 0}, "capture_of_a_carrier": {"charge_before": 0, "captures": "hole", "zero_phonon_line_eV": 3.6, "relaxation_energy_eV": 0.98, "mean_phonon_energy_meV": 65, "huang_rhys_factor": 15.0, "classical_barrier_to_nonradiative_capture_eV": 1.76, "emission_peak_if_radiative_eV": 2.62, "emission_width_at_300_K_eV": 0.64}}, "bader_charges": {"method": "Bader's partition of r²SCAN's density in our DFT code, on VASP's structures and spins, in units of e. They are usually much smaller than formal charges.", "by_the_cell's_charge": {"+2": {"guest": 0.68, "nearest_neighbours": [{"element": "O", "count": 3, "mean_charge": -1.66, "in_the_perfect_crystal": -1.7}, {"element": "N", "count": 2, "mean_charge": -2.15, "in_the_perfect_crystal": -2.41}]}, "+1": {"guest": 0.42, "nearest_neighbours": [{"element": "O", "count": 3, "mean_charge": -1.66, "in_the_perfect_crystal": -1.7}, {"element": "N", "count": 2, "mean_charge": -2.29, "in_the_perfect_crystal": -2.41}]}, "0": {"guest": -0.12, "nearest_neighbours": [{"element": "Si", "count": 4, "mean_charge": 3.26, "in_the_perfect_crystal": 3.26}, {"element": "O", "count": 3, "mean_charge": -1.69, "in_the_perfect_crystal": -1.7}, {"element": "N", "count": 6, "mean_charge": -2.39, "in_the_perfect_crystal": -2.41}]}, "−1": {"guest": -0.75, "nearest_neighbours": [{"element": "Si", "count": 2, "mean_charge": 3.16, "in_the_perfect_crystal": 3.26}, {"element": "O", "count": 2, "mean_charge": -1.67, "in_the_perfect_crystal": -1.7}, {"element": "N", "count": 4, "mean_charge": -2.39, "in_the_perfect_crystal": -2.41}]}, "−3": {"guest": -0.72, "nearest_neighbours": [{"element": "Si", "count": 4, "mean_charge": 2.79, "in_the_perfect_crystal": 3.26}, {"element": "O", "count": 1, "mean_charge": -1.71, "in_the_perfect_crystal": -1.7}, {"element": "N", "count": 6, "mean_charge": -2.4, "in_the_perfect_crystal": -2.41}]}}}, "second_code": {"method": "Our DFT code repeated the stable states in r²SCAN as single points on VASP's structures and spins, with its own PAW files and its own energies of the elements. It then searched each for a lower electronic state, with the spin free and the atoms held. The structures, the band edges, any change in a larger supercell and any hydrogen-like estimate are taken from the first calculation, so those aren't checked.", "levels_above_valence_band": {"(+2/+1)": {"VASP_eV": 0.09, "dft_eV": 0.12, "difference_as_percent_of_the_gap": 0.4}, "(+1/0)": {"VASP_eV": 3.6, "dft_eV": 3.62, "difference_as_percent_of_the_gap": 0.3}, "(0/−1)": {"VASP_eV": 3.99, "dft_eV": 3.99, "difference_as_percent_of_the_gap": 0.0}}, "formation_energy_from_the_elements_in_mid_gap": {"VASP_eV": 4.15, "dft_eV": 4.12, "difference_as_percent": -0.7}, "search_by_charge": {"+2": "It found no state more than 0.05 eV lower.", "+1": "It found no state more than 0.05 eV lower.", "0": "It found no state more than 0.05 eV lower.", "−1": "It found no state more than 0.05 eV lower.", "−3": "It found no state more than 0.05 eV lower."}}, "g0w0": {"method": "Our DFT code ran G₀W₀ from r²SCAN, without spin–orbit coupling, on the host's own cell, with a k-mesh of 3×3×3, and on the defect's closed shells, with the supercell's 80 sites and one k-point. A closed shell's quasiparticle gives the level with the atoms held, and our own code corrects that for the cell's size, taking its charge as a point. VASP's energy of the relaxation that follows is added where an electron leaves, and subtracted where one arrives. A level that takes several electrons at once is the mean of its steps. These levels weren't converged in the cell's size or checked against measurements, and a d or f level can depend strongly on the functional from which G₀W₀ starts.", "host's_gap_eV": 7.62, "levels": {"(+2/+1)": {"r²SCAN's_level_as_percent_of_HSE06's_gap": 1, "G₀W₀'s_level_above_its_valence_band_eV": 0.04, "as_percent_of_its_gap": 0, "steps": [{"from_charge": 1, "to_charge": 2, "G₀W₀'s_level_with_the_atoms_held_eV": -0.36, "r²SCAN's_relaxation_energy_eV": 0.36, "change_in_a_larger_supercell_eV": 0.03}]}, "(+1/0)": {"r²SCAN's_level_as_percent_of_HSE06's_gap": 54, "G₀W₀'s_level_above_its_valence_band_eV": 4.15, "as_percent_of_its_gap": 54, "steps": [{"from_charge": 1, "to_charge": 0, "G₀W₀'s_level_with_the_atoms_held_eV": 5.25, "r²SCAN's_relaxation_energy_eV": 1.1, "change_in_a_larger_supercell_eV": 0.01}]}, "(0/−1)": {"r²SCAN's_level_as_percent_of_HSE06's_gap": 60, "G₀W₀'s_level_above_its_valence_band_eV": 4.45, "as_percent_of_its_gap": 58, "steps": [{"from_charge": -1, "to_charge": 0, "G₀W₀'s_level_with_the_atoms_held_eV": 2.9, "r²SCAN's_relaxation_energy_eV": 1.5, "change_in_a_larger_supercell_eV": 0.05}]}}}}, "HSE06": {"method": {"name": "HSE06 supercell at one k-point, with the atoms relaxed from where r²SCAN left them after a search in PBEsol, and also from where the other hybrid did, and corrected for its size, with r²SCAN's changes of energy in a larger supercell of 160 atoms", "program": "Our DFT code, after the semilocal runs in VASP 6.6.1, with our own scripts for the search, the relaxations and the size correction", "known_error": "As it's run here, against 9 measured levels of interstitials (all in Si or Ge), this method was 0.13 eV off on average, or 12% of the gap (28% at worst), where guessing mid-gap is 26% off. Any that it didn't find in the gap (2) count as at its edge. That missed our pass mark, since it lacked over a fifth of the levels. It gave no value for 1 more. As it's run here, against 33 measured levels of 4d and 5d metals on a site (21 in Si or Ge), this method was 0.12 eV off on average, or 10% of the gap (32% at worst), and mostly too high, where guessing mid-gap is 26% off. Any that it didn't find in the gap (6) count as at its edge. That passed our mark. The tests of the method as it's run here weren't blind: the calculation, and our rules for which values count, were refined after results on those cases had been seen, though nothing was fitted to them."}, "values": {"host_band_gap_eV": 6.6, "stable_charges": [1, 0, -1], "further_charges_may_be_stable": true, "transition_levels": [{"charges": "+1/0", "above_valence_band_eV": 3.69, "below_conduction_band_eV": 2.91}, {"charges": "0/-1", "above_valence_band_eV": 4.03, "below_conduction_band_eV": 2.56}], "capture_of_a_carrier": {"charge_before": 0, "captures": "hole", "zero_phonon_line_eV": 3.69, "relaxation_energy_eV": 1.11, "mean_phonon_energy_meV": 69, "huang_rhys_factor": 16.2, "classical_barrier_to_nonradiative_capture_eV": 1.5, "emission_peak_if_radiative_eV": 2.58, "emission_width_at_300_K_eV": 0.7}}}, "DD-RSH-CAM": {"method": {"name": "DD-RSH-CAM supercell at one k-point, with the atoms relaxed from where r²SCAN left them after a search in PBEsol, and also from where the other hybrid did, and corrected for its size, with r²SCAN's changes of energy in a larger supercell of 160 atoms", "program": "Our DFT code, after the semilocal runs in VASP 6.6.1, with our own scripts for the search, the relaxations and the size correction", "known_error": "As it's run here, against 9 measured levels of interstitials (all in Si or Ge), this method was 0.23 eV off on average, or 20% of the gap (54% at worst), and mostly too high, where guessing mid-gap is 26% off. Any that it didn't find in the gap (2) count as at its edge. That missed our pass mark, since it lacked over a fifth of the levels. It gave no value for 1 more. As it's run here, against 31 measured levels of 4d and 5d metals on a site (21 in Si or Ge), this method was 0.17 eV off on average, or 13% of the gap (32% at worst), and mostly too high, where guessing mid-gap is 25% off. Any that it didn't find in the gap (6) count as at its edge. That passed our mark. It gave no value for 2 more. The tests of the method as it's run here weren't blind: the calculation, and our rules for which values count, were refined after results on those cases had been seen, though nothing was fitted to them."}, "values": {"host_band_gap_eV": 8.13, "stable_charges": [2, 1, 0, -1], "further_charges_may_be_stable": true, "transition_levels": [{"charges": "+2/+1", "above_valence_band_eV": 0.47, "below_conduction_band_eV": 7.66}, {"charges": "+1/0", "above_valence_band_eV": 4.8, "below_conduction_band_eV": 3.32}, {"charges": "0/-1", "above_valence_band_eV": 5.41, "below_conduction_band_eV": 2.71}], "capture_of_a_carrier": {"charge_before": 0, "captures": "hole", "zero_phonon_line_eV": 4.8, "relaxation_energy_eV": 1.05, "mean_phonon_energy_meV": 71, "huang_rhys_factor": 14.7, "classical_barrier_to_nonradiative_capture_eV": 3.37, "emission_peak_if_radiative_eV": 3.76, "emission_width_at_300_K_eV": 0.68}}}}, "agreement": "The functionals r²SCAN, HSE06 and DD-RSH-CAM agree that this defect can turn positive (a donor level) or negative (an acceptor level), but not on its charges: in r²SCAN and DD-RSH-CAM it is stable at a charge of +2, +1, 0 and −1; in HSE06 at +1, 0 and −1. A level counts here however deep it is, and needn't dope the crystal. Further charges may be stable in each. Of the levels that can be compared, (0/−1) differs most: r²SCAN, HSE06 and DD-RSH-CAM put it 60%, 61% and 67% of the way up their gaps, and differ by 7% of the gap. These results aren't independent: the hybrids start from r²SCAN's structures and spins, or from each other's, and try no other charge, and r²SCAN takes HSE06's band edges. At a charge of +3 their spins differ, with a net moment of 0 μB in r²SCAN, 0 μB in HSE06 and 2 μB in DD-RSH-CAM.", "formation_energy_from_the_elements_in_mid_gap": {"about": "The guest comes from its element at 0 K, and any atom that it replaces returns to its own, so no compound limits their chemical potentials. The Fermi level is in the middle of HSE06's gap, and each method has its own lowest charge there. The elements have r²SCAN's structures and magnetic orders in each method, but for weak moments and moves worth under 0.05 eV, and any change that r²SCAN found in a larger supercell is added in each. Unless it's noted otherwise, the r²SCAN and rev-vdW-DF2 values are VASP's, shifted by our DFT code's difference from it on single points in r²SCAN. The HSE06 value comes from the same code and supercells as its levels, with no dispersion forces. The rev-vdW-DF2 value comes from single points in VASP on r²SCAN's structures and spins, at each charge within 0.5 eV of the lowest in r²SCAN. HSE06's and rev-vdW-DF2's formation energies haven't been checked against measurements.", "r²SCAN": {"program": "VASP, shifted towards our DFT code", "charge": 1, "energy_eV": 4.12}, "HSE06": {"program": "our DFT code", "charge": 1, "energy_eV": 4.19, "by_charge_with_fermi_level_at_valence_band_top_eV": {"+1": 0.9, "0": 4.58, "−1": 8.62}}, "rev-vdW-DF2": {"program": "VASP, shifted towards our DFT code", "charge": 1, "energy_eV": 3.93}, "agreement": {"on_the_sign": "they agree", "spread_eV": 0.26, "spread_as_percent_of_the_mean_size": 6}}, "explaining_quantities": {"about": "These are for the first supercell, and the charges that came out stable, except those whose energy is only an estimate. Each functional relaxes from the last one's structure, and stops once it's predicted to gain under 8 meV more (16 in r²SCAN, after its first step), so distances may be a few hundredths of an Å off its own minimum, or still the last one's. One k-point can split bonds that should be equal, by as much as 6% for a soft centre in a narrow gap, and so a splitting of that size doesn't show a real distortion. A guest's move off its site may be false too. Orbitals are Kohn–Sham ones at the supercell's one k-point, which misses the band edges, and count from that functional's own valence-band top with no correction for the cell's charge, so they aren't transition levels. The nearest atoms needn't all be bonded.", "host_band_edges_on_r²SCAN's_structure_with_the_mean_potentials_aligned": {"r²SCAN": {"valence_band_top_eV": 0.0, "conduction_band_bottom_eV": 5.63}, "HSE06": {"valence_band_top_eV": -0.72, "conduction_band_bottom_eV": 5.9}}, "host_static_permittivity_in_r²SCAN_principal_values": [5.4, 6.1, 6.5], "r²SCAN": {"moments_and_shares": "within VASP's atomic spheres", "by_charge": {"+2": {"nearest_atoms_Å": {"N": [2.28, 2.29, 2.81], "O": [2.32, 2.66, 2.7]}, "largest_move_of_a_host_atom_Å": 0.16, "the_cell's_moment_μB": 1, "moment_on_the_guest_μB": 0.35, "highest_filled_orbital": {"eV": -0.2, "percent_on_the_guest": 1}, "lowest_empty_orbital": {"eV": 0.13, "percent_on_the_guest": 48}}, "+1": {"no_atom_moved_in_this_functional": true, "nearest_atoms_Å": {"O": [2.33, 2.54, 2.8], "N": [2.38, 2.39], "Si": [2.89, 2.9]}, "largest_move_of_a_host_atom_Å": 0.12, "the_cell's_moment_μB": 0, "highest_filled_orbital": {"eV": 0.24, "percent_on_the_guest": 55}, "lowest_empty_orbital": {"eV": 3.67, "percent_on_the_guest": 58}}, "0": {"nearest_atoms_Å": {"O": [2.55, 2.6, 2.97], "N": [2.62, 2.62, 2.97, 2.98, 3.02, 3.02], "Si": [2.86, 2.87, 3.08]}, "largest_move_of_a_host_atom_Å": 0.32, "the_cell's_moment_μB": 1, "moment_on_the_guest_μB": 0.37, "highest_filled_orbital": {"eV": 2.77, "percent_on_the_guest": 58}, "lowest_empty_orbital": {"eV": 3.48, "percent_on_the_guest": 60}}, "-1": {"nearest_atoms_Å": {"Si": [2.41, 2.41], "O": [2.42, 2.66], "N": [2.75, 2.75, 2.86, 2.86]}, "largest_move_of_a_host_atom_Å": 0.84, "the_cell's_moment_μB": 0, "highest_filled_orbital": {"eV": 2.03, "percent_on_the_guest": 46}, "lowest_empty_orbital": {"eV": 5.96, "percent_on_the_guest": 19}}, "-3": {"is_settled": false, "nearest_atoms_Å": {"Si": [2.5, 2.53, 2.86, 2.9], "O": [2.75, 3.07], "N": [2.81, 2.83, 2.86, 2.89, 3.03, 3.05]}, "largest_move_of_a_host_atom_Å": 1.65, "the_cell's_moment_μB": 0, "highest_filled_orbital": {"eV": 3.0, "percent_on_the_guest": 41}, "lowest_empty_orbital": {"eV": 5.72, "percent_on_the_guest": 24}}}}, "HSE06": {"moments_and_shares": "Hirshfeld's and Voronoi's, in our DFT code", "by_charge": {"+1": {"nearest_atoms_Å": {"O": [2.32, 2.54, 2.79], "N": [2.39, 2.39], "Si": [2.9, 2.9]}, "largest_move_of_a_host_atom_Å": 0.11, "the_cell's_moment_μB": 0, "highest_filled_orbital": {"eV": 0.2, "percent_on_the_guest": 39}, "lowest_empty_orbital": {"eV": 4.84, "percent_on_the_guest": 43}}, "0": {"nearest_atoms_Å": {"O": [2.55, 2.61, 2.96], "N": [2.63, 2.63, 2.98, 2.98, 3.02, 3.02], "Si": [2.86, 2.86, 3.07]}, "largest_move_of_a_host_atom_Å": 0.31, "the_cell's_moment_μB": 1, "moment_on_the_guest_μB": 0.48, "highest_filled_orbital": {"eV": 3.15, "percent_on_the_guest": 47}, "lowest_empty_orbital": {"eV": 4.5, "percent_on_the_guest": 47}}, "-1": {"nearest_atoms_Å": {"O": [2.42, 2.69], "Si": [2.42, 2.42], "N": [2.74, 2.74, 2.87, 2.87]}, "largest_move_of_a_host_atom_Å": 0.84, "the_cell's_moment_μB": 0, "highest_filled_orbital": {"eV": 2.32, "percent_on_the_guest": 37}, "lowest_empty_orbital": {"eV": 6.84, "percent_on_the_guest": 13}}, "-3": {"is_settled": false, "nearest_atoms_Å": {"Si": [2.5, 2.53, 2.86, 2.9], "O": [2.74, 3.07], "N": [2.82, 2.84, 2.87, 2.89, 3.02, 3.04]}, "largest_move_of_a_host_atom_Å": 1.64, "the_cell's_moment_μB": 0, "highest_filled_orbital": {"eV": 3.42, "percent_on_the_guest": 31}, "lowest_empty_orbital": {"eV": 6.55, "percent_on_the_guest": 15}}}}, "DD-RSH-CAM": {"moments_and_shares": "Hirshfeld's and Voronoi's, in our DFT code", "by_charge": {"+3": {"is_settled": false, "nearest_atoms_Å": {"N": [2.24, 2.4, 2.41], "O": [2.31, 2.61], "Si": [2.74]}, "largest_move_of_a_host_atom_Å": 0.26, "the_cell's_moment_μB": 2, "moment_on_the_guest_μB": 0.43, "highest_filled_orbital": {"eV": -0.13, "percent_on_the_guest": 1}, "lowest_empty_orbital": {"eV": 3.23, "percent_on_the_guest": 0}}, "+2": {"nearest_atoms_Å": {"N": [2.25, 2.28, 2.72, 2.79], "O": [2.38, 2.61, 2.76]}, "largest_move_of_a_host_atom_Å": 0.2, "the_cell's_moment_μB": 1, "moment_on_the_guest_μB": 0.44, "highest_filled_orbital": {"eV": -0.25, "percent_on_the_guest": 0}, "lowest_empty_orbital": {"eV": 2.69, "percent_on_the_guest": 45}}, "+1": {"nearest_atoms_Å": {"O": [2.36, 2.57, 2.77], "N": [2.43, 2.43, 2.91, 2.91], "Si": [2.9, 2.9]}, "largest_move_of_a_host_atom_Å": 0.08, "the_cell's_moment_μB": 0, "highest_filled_orbital": {"eV": 0.02, "percent_on_the_guest": 31}, "lowest_empty_orbital": {"eV": 6.51, "percent_on_the_guest": 44}}, "0": {"nearest_atoms_Å": {"O": [2.55, 2.63, 2.94], "N": [2.67, 2.67, 2.93, 2.93, 2.98, 2.98], "Si": [2.87, 2.87, 3.05]}, "largest_move_of_a_host_atom_Å": 0.24, "the_cell's_moment_μB": 1, "moment_on_the_guest_μB": 0.5, "highest_filled_orbital": {"eV": 3.73, "percent_on_the_guest": 49}, "lowest_empty_orbital": {"eV": 6.41, "percent_on_the_guest": 47}}, "-1": {"nearest_atoms_Å": {"Si": [2.44, 2.44], "O": [2.44, 2.66], "N": [2.72, 2.72, 2.9, 2.9]}, "largest_move_of_a_host_atom_Å": 0.77, "the_cell's_moment_μB": 0, "highest_filled_orbital": {"eV": 2.92, "percent_on_the_guest": 40}, "lowest_empty_orbital": {"eV": 8.52, "percent_on_the_guest": 11}}, "-3": {"is_settled": false, "nearest_atoms_Å": {"Si": [2.49, 2.56, 2.89, 2.92], "O": [2.73, 2.99], "N": [2.84, 2.87, 2.9, 2.93, 2.97, 2.99]}, "largest_move_of_a_host_atom_Å": 1.6, "the_cell's_moment_μB": 0, "highest_filled_orbital": {"eV": 4.09, "percent_on_the_guest": 33}, "lowest_empty_orbital": {"eV": 8.26, "percent_on_the_guest": 14}}}}}, "structure": {"host": {"relaxed_in": "r²SCAN", "relaxed_by": "our DFT code", "cell": {"a": 8.885, "b": 5.501, "c": 4.856}, "sites": [["Si", "8b", 0.1768, 0.1507, 0], ["O", "4a", 0, 0.2111, 0.0515], ["N", "8b", 0.2182, 0.1241, 0.6551]], "starting_structure": "a measured one from the Crystallography Open Database"}, "defect_in_r²SCAN": {"supercell_vectors_Å": [[8.885, -5.501, 0.0], [-8.885, -5.501, 0.0], [0.0, -5.501, -9.712]], "the_16_nearest_atoms_from_the_guest_by_charge_Å": {"+2": [["N", -1.8, 1.32, 0.45], ["N", 1.83, 1.31, 0.45], ["O", 0.02, -2.32, -0.06], ["O", 0.02, 0.88, -2.5], ["O", 0.02, 0.97, 2.52], ["N", -2.41, -1.37, 0.46], ["N", 2.47, -1.38, 0.46], ["Si", -2.88, 0.11, -0.32], ["Si", 2.91, 0.11, -0.32], ["Si", -1.56, 1.25, 2.22], ["Si", 1.6, 1.24, 2.22], ["Si", -1.58, -2.68, -0.32], ["Si", 1.63, -2.69, -0.31], ["N", -2.47, -0.02, -1.97], ["N", 2.5, -0.03, -1.97], ["O", 0.02, 3.26, -0.04]], "+1": [["O", 0.0, -2.33, 0.12], ["N", -1.9, 1.3, 0.63], ["N", 1.9, 1.3, 0.63], ["O", 0.0, 0.83, -2.4], ["O", 0.0, 0.9, 2.65], ["Si", -2.89, 0.07, -0.13], ["Si", 2.89, 0.07, -0.13], ["N", 2.52, -1.44, 0.63], ["N", -2.52, -1.44, 0.63], ["Si", -1.58, 1.19, 2.35], ["Si", 1.58, 1.19, 2.35], ["N", -2.51, -0.06, -1.81], ["N", 2.51, -0.06, -1.81], ["Si", 1.61, -2.69, -0.13], ["Si", -1.61, -2.69, -0.13], ["O", 0.0, 3.19, 0.14]], "0": [["O", 0.0, -2.51, 0.41], ["O", 0.0, 0.92, -2.43], ["N", -2.01, 1.43, 0.86], ["N", 2.01, 1.43, 0.86], ["Si", -2.86, 0.15, 0.06], ["Si", 2.86, 0.15, 0.06], ["O", 0.0, 1.01, 2.79], ["N", -2.51, -1.37, 0.81], ["N", 2.51, -1.37, 0.81], ["N", 2.53, 0.03, -1.63], ["N", -2.53, 0.03, -1.63], ["Si", -1.59, -2.63, 0.07], ["Si", 1.59, -2.63, 0.07], ["Si", -1.59, 1.25, -2.41], ["Si", 1.59, 1.25, -2.41], ["Si", -1.58, 1.27, 2.52]], "-1": [["Si", 1.44, 1.64, 1.02], ["Si", -1.44, 1.64, 1.02], ["O", 0.0, -2.02, -1.34], ["O", 0.0, 1.86, 1.9], ["N", 2.49, -0.91, -0.73], ["N", -2.49, -0.92, -0.73], ["N", -2.02, 1.9, -0.67], ["N", 2.02, 1.9, -0.67], ["N", 2.52, 0.47, 1.75], ["N", -2.52, 0.46, 1.75], ["Si", 1.62, -2.19, -1.49], ["Si", -1.62, -2.19, -1.49], ["Si", 2.84, -1.03, 0.97], ["Si", -2.85, -1.03, 0.97], ["Si", -2.86, 0.63, -1.45], ["Si", 2.86, 0.63, -1.46]], "-3, not settled": [["Si", -1.12, 2.23, 0.23], ["Si", 1.23, 2.21, -0.01], ["O", -0.01, -1.44, -2.34], ["N", 2.48, 1.07, 0.79], ["N", -2.48, 1.04, 0.86], ["Si", 2.82, -0.47, 0.07], ["N", 2.03, -1.82, 0.85], ["N", -2.06, -1.82, 0.89], ["Si", -2.86, -0.47, 0.12], ["N", -2.55, -0.42, -1.59], ["N", 2.53, -0.43, -1.65], ["O", -0.24, 2.44, 1.84], ["O", -0.01, -1.43, 2.78], ["Si", -1.62, -1.65, -2.35], ["Si", 1.59, -1.66, -2.39], ["N", -1.85, 2.32, -1.57]]}}}, "notes": {"on all the methods": ["Charges from +3 to −5 were calculated, in a supercell of 80 atoms whose images lie 10.4 Å apart. There, at one mean-value k-point, away from Γ, VASP relaxed 143 defect structures with PBEsol, and then, with r²SCAN, the best at each charge that the defect held. A relaxation stops, often at its first step in the second functional, once it is predicted to gain under 4 meV more in the first or 8 meV in the second (16 after its first step), and that gain is counted. One that runs out of steps may have up to 50 meV left. The size correction (after Kumagai and Oba) uses a static permittivity of 5.4 to 6.5 by axis. Of the structures in PBEsol, 68 began from random places, at charges of +2, +1, 0, −1, −2, −3 and −4, and three of these came to no usable end. Where PBEsol left other forms near the best there, the lowest few were relaxed in r²SCAN too. Last, 18 in PBEsol began from the best structure of a nearby charge, which led to a lower state at a charge of −3. That stage, with its finds carried to nearby charges, lowered the first supercell's own state by 0.45 eV at −3. Since the first supercell's size can decide between close structures, three more of them, at charges of +2, −1 and −4, were relaxed in r²SCAN in a larger one too. So were two that came of relaxing a winner's structure at a nearby charge in the first supercell, at charges of −3 and −5. For the charge −4 such a structure lies 0.12 eV (2% of HSE06's gap) below the earlier choice there, and about level with it in the first supercell. It takes that one's place in both cells. A structure that was replaced didn't go on to the hybrids, in which it could be the lower.", "Only its likeliest places and some random ones were calculated, so a lower one may have been missed.", "A guest that takes a host atom's site, and leaves that atom between the others, can count as this defect too, but the search often misses such forms. The values aren't compared with those of the two as separate defects, which may cost less.", "Only the nearest neighbours are listed, so longer bonds may be left out.", "Every value leaves out spin–orbit coupling, which in r²SCAN hardly changes the host's gap. It is strong in the 5d shell of Au, so any level or spin that involves that shell is less sure.", "The host was relaxed with its symmetry kept. On a coarser k-mesh that both codes took, VASP's gap with the supercell's PAW files differs from our DFT code's in HSE06 by +0.005 eV (+0.1%), and in DD-RSH-CAM by +0.015 eV (+0.2%).", "DD-RSH-CAM's share of exact exchange comes from the electronic permittivity in r²SCAN, and wasn't made self-consistent. Fitted to the screening in the random-phase approximation on r²SCAN's bands, its inverse range is 1.41 Å⁻¹.", "The search can still miss a lower structure. In 91 settled defects of a random sample, twelve further random starting structures at each charge that they held lowered the least energy at some Fermi level by over 0.1 eV in 11, in r²SCAN's first supercell. The median of those falls was 0.4 eV (17% of the gap), and the largest 1.9 eV. Counting unstable charges too, 27 of 424 states fell by over 0.1 eV. This record's values include no such further random structures.", "At a charge of −3, the search's last stage replaced its earlier state, for a gain of under 0.5 eV. That earlier state could still be the lower in a larger supercell or a hybrid.", "To scale any error here, 0.1 eV is 1.5% of this crystal's gap in HSE06. The tests and other runs of ours that the methods' notes cite mostly used earlier builds of the programs."], "on r²SCAN": ["Aligned by the mean electrostatic potential, HSE06's valence-band top lies 0.72 eV below r²SCAN's, and its conduction-band bottom 0.27 eV above r²SCAN's, whose gap is 5.63 eV with the supercell's settings. Unless it is said below, a deep level stays put while those edges move, so its depth changes by that edge's shift.", "With r²SCAN, VASP also relaxed the states that are stable or nearly so in a larger supercell, of 160 atoms whose images lie 13.2 Å apart, and corrected them likewise. That changed their energies by −0.05 eV at +2, −0.02 eV at +1, −0.01 eV at 0, +0.04 eV at −1, +0.10 eV at −2, +0.20 eV at −3 and +0.23 eV at −4. The results include those changes, while the structures and the relaxation that follows a capture are the first cell's. Any other charge takes the change of the nearest one that was repeated, or of that one's earlier structure where the larger cell chose another. Counting from the valence-band top, and with the structures that the larger cell chose, the first cell alone gave (+2/+1) at 0.06 eV; (+1/0) at 3.59 eV; (0/−1) at 3.94 eV; (−1/−3) at 6.08 eV. Not all of that is settled.", "At a charge of +2, with one unpaired electron and 39% of the atoms' spin on one Au, it has 2 N at 2.29 Å and 3 O at 2.32 to 2.70 Å. At a charge of +1, it has 3 O at 2.33 to 2.80 Å and 2 N at 2.39 Å. At a charge of 0, with one unpaired electron and 54% of the atoms' spin on one Au, it has 3 O at 2.55 to 2.97 Å, 6 N at 2.62 to 3.02 Å and 4 Si at 2.86 to 3.08 Å. At a charge of −1, it has 2 Si at 2.41 Å, 2 O at 2.42 to 2.66 Å and 4 N at 2.75 to 2.86 Å, and one O atom has moved 0.8 Å away from it. At a charge of −3, it has 4 Si at 2.50 to 2.90 Å, 1 O at 2.75 Å and 6 N at 2.81 to 3.05 Å, and one O atom has moved 1.7 Å away from it.", "At a charge of 0 the defect can capture a hole from the valence-band top, which frees 3.60 eV. The atoms then move, by 3.2 amu^½ Å in mass-weighted distance, and give 0.98 eV to phonons, so the emission peaks at 2.62 eV. Of that relaxation, 0.29 eV is the correction for the cell's size, mostly for the ions' polarisation beyond it. The motion and its forces are only those within the cell. By the forces that set off that motion, the phonons' mean energy is 65 meV, and so the Huang–Rhys factor is 15. That makes the band 0.59 eV wide at half its height in the cold, and 0.64 eV at 300 K. The two states' parabolas cross 1.8 eV up, which is the classical barrier to capture without light. Any error in HSE06's gap passes into these energies. Stiff modes rule the phonons' mean energy, so the Huang–Rhys factor is a lower bound. This isn't the light of a transition within Au's own d or f shells, which wasn't calculated. The hole is taken from its band's edge, though by this method it first traps itself in this crystal, by 0.26 eV, which would lower the zero-phonon line by as much. In our tests of an earlier version of this method in GaN, emission peaks were 0.15 to 0.9 eV too low, or 4 to 26% of its gap.", "Where Au has a partly filled d or f shell, its levels are less sure, since r²SCAN misplaces such a shell. At a charge of +3 a state with two unpaired electrons lay lowest in PBEsol, but had some of its charge in a band. So the one that was kept, with no unpaired electrons, may be an excited state, and that charge more stable than it seems. That near the valence-band top, and at so high a charge, (+2/+1) may not lie in the gap at all, given the error of the correction for the cell's size.", "A charge more negative than −1 would be unusual for this defect, and isn't counted. Its last electrons may be trapped on the host's atoms beside it. Whether a charge more negative than −1 is stable isn't known, since that turns on an energy that this method can't give.", "These numbers aren't settled, and are only for information. With the Fermi level at the valence-band top, the formation energy came out at 14.80 eV at a charge of −2, 20.73 eV at −3, 27.98 eV at −4 and 35.27 eV at −5. Counted from the valence-band top, the runs put the level (−1/−3) at 6.17 eV.", "No formation energy is given at a charge of +3, where the spin that lay lowest in PBEsol had some of its charge in a band, so that the one that was kept may be an excited state.", "The size correction reaches 1.8 eV in the first supercell, so the energy at a charge of +2 is less sure. The level (+2/+1) lies inside r²SCAN's own valence band, and would leave the gap if it moved with that edge to HSE06's. By this method, the last hole at a charge of +2 is bound hardly more deeply, if at all, than one that traps itself in the perfect crystal, which gains 0.26 eV with its self-interaction avoided. So it may belong or pass to the host, and that charge may not be stable. HSE06 often makes so wide a gap too narrow, by a few tenths of an eV or, in the widest, by over 2 eV, so levels may lie further from one edge or both than is given, and one just inside the true gap may be missed. The edges' error also passes into the formation energies of charged states, and of those with a shallow or localised carrier.", "The chemical potentials rest on energies at 0 K in r²SCAN, by our DFT code, of the elements, the host and any competing phases, each relaxed within its symmetry and searched for lower magnetic states in small cells. Those phases were picked from lists of known and predicted crystals by earlier calculations and learned potentials' estimates, so one may have been missed. Unmeasured cells that seem to be only the host with a little of the guest weren't counted."], "on HSE06": ["Our DFT code then relaxed the perfect cell and twelve of the defect's structures in HSE06, on the same lattice. The perfect cell's atoms hardly moved. The valence-band top and the gap of 6.60 eV are HSE06's by our DFT code for the crystal's own cell, whose atoms were relaxed likewise, but on a k-mesh and with its symmetry kept. That narrowed the gap by 0.02 eV.", "The study in r²SCAN has these doubts. A charge more negative than −1 would be unusual for this defect, and isn't counted. Its last electrons may be trapped on the host's atoms beside it. Whether a charge more negative than −1 is stable isn't known, since that turns on an energy that this method can't give. The hybrid started only from its structures and what those became in the other hybrid, so a level beside a charge of −3 isn't settled here either.", "At each structure's end our DFT code searched for a lower electronic state, with the net spin free. The atoms were held in that search, so it can miss a state that is lower only once they have moved. For the states that count it found none more than 0.03 eV lower.", "At a charge of +3 the defect was also relaxed from the structure and spin that it has in DD-RSH-CAM, which gave no clearly lower state that it holds tightly. At a charge of −3 the defect was also relaxed from the structure and spin that it has in DD-RSH-CAM, which gave no clearly lower state that it holds tightly.", "With r²SCAN, VASP also relaxed the states that are stable or nearly so in a larger supercell, of 160 atoms whose images lie 13.2 Å apart, and corrected them likewise. That changed their energies by −0.05 eV at +2, −0.02 eV at +1, −0.01 eV at 0, +0.04 eV at −1, +0.10 eV at −2, +0.20 eV at −3 and +0.23 eV at −4. HSE06 wasn't run in that cell, and its energies at those charges are given the same changes. Any other charge takes the change of the nearest one that was repeated, or of that one's earlier structure where the larger cell chose another.", "As the Fermi level rises through the gap, the defect's charge seems to go from +1 to 0, then −1, then −3. (+1/0) lies 3.69 eV above the valence-band top and 2.91 eV below the conduction-band bottom. (0/−1) lies 4.03 eV above the valence-band top and 2.56 eV below the conduction-band bottom. (−1/−3) isn't settled, and came out 6.12 eV above the valence-band top and 0.47 eV below the conduction-band bottom. It takes more than one electron at once (negative U), and there the charge −2 lies 0.30 eV higher.", "Counting from the valence-band top, the study from r²SCAN's energies, in HSE06's gap of 6.62 eV on r²SCAN's structure, has (+2/+1) at 0.09 eV; (+1/0) at 3.60 eV; (0/−1) at 3.99 eV; (−1/−3) at 6.17 eV. Not all of that study's levels are settled.", "At a charge of +1, it has 3 O at 2.32 to 2.79 Å and 2 N at 2.39 Å. At a charge of 0, with one unpaired electron and 48% of the atoms' spin on one Au, it has 3 O at 2.55 to 2.96 Å, 6 N at 2.63 to 3.02 Å and 4 Si at 2.86 to 3.07 Å. At a charge of −1, it has 2 Si at 2.42 Å, 2 O at 2.42 to 2.69 Å and 4 N at 2.74 to 2.87 Å, and one O atom has moved 0.8 Å away from it. At a charge of −3, it has 4 Si at 2.50 to 2.90 Å, 1 O at 2.74 Å and 6 N at 2.82 to 3.04 Å, and one O atom has moved 1.6 Å away from it.", "The defect's own relaxation in HSE06 gained 0.10 eV at +3, 0.02 eV at +2, 0.01 eV at +1, 0.01 eV at 0, 0.01 eV at −1, 0.01 eV at −2, 0.03 eV at −3, 0.02 eV at −4 and 0.02 eV at −5.", "At a charge of 0 the defect can capture a hole from the valence-band top, which frees 3.69 eV. The atoms then move, by 3.2 amu^½ Å in mass-weighted distance, and give 1.11 eV to phonons, so the emission peaks at 2.58 eV. Of that relaxation, 0.30 eV is the correction for the cell's size, mostly for the ions' polarisation beyond it. The motion and its forces are only those within the cell. By the forces that set off that motion, the phonons' mean energy is 69 meV, and so the Huang–Rhys factor is 16. That makes the band 0.65 eV wide at half its height in the cold, and 0.70 eV at 300 K. The two states' parabolas cross 1.5 eV up, which is the classical barrier to capture without light. Any error in HSE06's gap passes into these energies. Stiff modes rule the phonons' mean energy, so the Huang–Rhys factor is a lower bound. This isn't the light of a transition within Au's own d or f shells, which wasn't calculated. This hybrid's light, as it's calculated here, wasn't checked against measurement.", "Where Au has a partly filled d or f shell, its levels are less sure, since its starting structures and spins come from semilocal functionals, and a hybrid too can misplace such a shell.", "HSE06 often makes so wide a gap too narrow, by a few tenths of an eV or, in the widest, by over 2 eV, so levels may lie further from one edge or both than is given, and one just inside the true gap may be missed."], "on DD-RSH-CAM": ["Our DFT code then relaxed the perfect cell and eleven of the defect's structures in DD-RSH-CAM, on the same lattice. The perfect cell's atoms moved by up to 0.09 Å, which gained 0.27 eV, and the defect's structures were given the same moves beforehand. The valence-band top and the gap of 8.13 eV are DD-RSH-CAM's by our DFT code for the crystal's own cell, whose atoms were relaxed likewise, but on a k-mesh and with its symmetry kept. That narrowed the gap by 0.09 eV. DD-RSH-CAM's share of exact exchange falls from 100% at short range to 31% at long range, which is the inverse of the crystal's electronic permittivity, and is half way between at 0.3 Å.", "The study in r²SCAN has these doubts. A charge more negative than −1 would be unusual for this defect, and isn't counted. Its last electrons may be trapped on the host's atoms beside it. Whether a charge more negative than −1 is stable isn't known, since that turns on an energy that this method can't give. The hybrid started only from its structures and what those became in the other hybrid, so a level beside a charge of −3 isn't settled here either.", "At a charge of +3 the last holes include some on the host's atoms, up to 6.0 Å from the guest. Their level of 0.38 eV is hardly deeper, if at all, than that of a hole in the perfect crystal, which we estimate at 0.81 eV. So that charge isn't counted. Whether a charge more positive than +2 is stable isn't known.", "At each structure's end our DFT code searched for a lower electronic state, with the net spin free. The atoms were held in that search, so it can miss a state that is lower only once they have moved. For the states that count it found none more than 0.03 eV lower.", "At a charge of −3 the defect was also relaxed from the structure and spin that it has in HSE06, which gave no clearly lower state that it holds tightly.", "With r²SCAN, VASP also relaxed the states that are stable or nearly so in a larger supercell, of 160 atoms whose images lie 13.2 Å apart, and corrected them likewise. That changed their energies by −0.05 eV at +2, −0.02 eV at +1, −0.01 eV at 0, +0.04 eV at −1, +0.10 eV at −2, +0.20 eV at −3 and +0.23 eV at −4. DD-RSH-CAM wasn't run in that cell, and its energies at those charges are given the same changes. Any other charge takes the change of the nearest one that was repeated, or of that one's earlier structure where the larger cell chose another.", "As the Fermi level rises through the gap, the defect's charge seems to go from +3 to +2, then +1, then 0, then −1, then −3. (+3/+2) isn't settled, and came out 0.38 eV above the valence-band top and 7.75 eV below the conduction-band bottom. (+2/+1) lies 0.47 eV above the valence-band top and 7.66 eV below the conduction-band bottom. (+1/0) lies 4.80 eV above the valence-band top and 3.32 eV below the conduction-band bottom. (0/−1) lies 5.41 eV above the valence-band top and 2.71 eV below the conduction-band bottom. (−1/−3) isn't settled, and came out 7.38 eV above the valence-band top and 0.75 eV below the conduction-band bottom. It takes more than one electron at once (negative U), and there the charge −2 lies 0.33 eV higher.", "Counting from the valence-band top, the study from r²SCAN's energies, in HSE06's gap of 6.6 eV, has (+2/+1) at 0.09 eV; (+1/0) at 3.60 eV; (0/−1) at 3.99 eV; (−1/−3) at 6.17 eV. That puts (+2/+1) 6.52 eV, (+1/0) 3.02 eV, (0/−1) 2.63 eV and (−1/−3) 0.45 eV below HSE06's conduction-band bottom. Not all of that study's levels are settled.", "At a charge of +3, with two unpaired electrons and 58% of the atoms' spin on one N and one Au, it has 3 N at 2.24 to 2.41 Å and 2 O at 2.31 to 2.61 Å. At a charge of +2, with one unpaired electron and 42% of the atoms' spin on one Au, it has 3 N at 2.25 to 2.72 Å and 2 O at 2.38 to 2.61 Å. At a charge of +1, it has 3 O at 2.36 to 2.77 Å and 4 N at 2.43 to 2.91 Å. At a charge of 0, with one unpaired electron and 50% of the atoms' spin on one Au, it has 3 O at 2.55 to 2.94 Å, 6 N at 2.67 to 2.98 Å and 4 Si at 2.87 to 3.05 Å. At a charge of −1, it has 2 Si at 2.44 Å, 2 O at 2.44 to 2.66 Å and 4 N at 2.72 to 2.90 Å, and one O atom has moved 0.8 Å away from it.", "The defect's own relaxation in DD-RSH-CAM gained 0.77 eV at +3, 0.07 eV at +2, 0.03 eV at +1, 0.03 eV at 0, 0.06 eV at −1, 0.09 eV at −2, 0.28 eV at −3, 0.18 eV at −4 and 0.19 eV at −5.", "At a charge of 0 the defect can capture a hole from the valence-band top, which frees 4.80 eV. The atoms then move, by 3.1 amu^½ Å in mass-weighted distance, and give 1.05 eV to phonons, so the emission peaks at 3.76 eV. Of that relaxation, 0.30 eV is the correction for the cell's size, mostly for the ions' polarisation beyond it. The motion and its forces are only those within the cell. By the forces that set off that motion, the phonons' mean energy is 71 meV, and so the Huang–Rhys factor is 15. That makes the band 0.64 eV wide at half its height in the cold, and 0.68 eV at 300 K. The two states' parabolas cross 3.4 eV up, which is the classical barrier to capture without light. Any error in DD-RSH-CAM's gap passes into these energies. Stiff modes rule the phonons' mean energy, so the Huang–Rhys factor is a lower bound. This isn't the light of a transition within Au's own d or f shells, which wasn't calculated. This hybrid's light, as it's calculated here, wasn't checked against measurement.", "Where Au has a partly filled d or f shell, its levels are less sure, since its starting structures and spins come from semilocal functionals, and a hybrid too can misplace such a shell.", "In the study in r²SCAN, the last hole at a charge of +2 is bound hardly more deeply, if at all, than one that traps itself in the perfect crystal, which gains 0.26 eV with its self-interaction avoided. So it may belong or pass to the host, and that charge may not be stable. In our tests on oxides of Zn, Cd or main-group metals, DD-RSH-CAM's gap was usually wider than the measured one, in nine of them by 0.7 eV on average. So this gap may be too wide, and levels may lie nearer one edge or both than is given.", "The search can miss holes that are trapped on separate anions, and the hybrid was given a further start for them only where its notes say so, on one choice of atoms. So a state with several holes may lie lower than any here, by some tenths of an eV or more, which would move or add levels on the valence band's side."]}, "run_times": ["HSE06 single point, with a search for lower states, in our DFT code (80 atoms): 199 s on 8 vCPUs (AMD EPYC).", "HSE06 relaxation, with a search for lower states, in our DFT code, 4 runs (80 to 81 atoms): 94 to 1,305 s each on 8 vCPUs (AMD EPYC, Intel Xeon).", "HSE06 band edges of the host in our DFT code (10 atoms): 11 s on 16 vCPUs (AMD EPYC).", "HSE06 relaxation of the host's own cell in our DFT code (10 atoms): 100 s on 8 vCPUs (Intel Xeon).", "HSE06 band edges of the host in our DFT code (10 atoms): 27 s on 8 vCPUs (Intel Xeon).", "HSE06 relaxation, with a search for lower states, in our DFT code, 9 runs (81 atoms): 13 to 24 s each on one H200.", "DD-RSH-CAM single point, with a search for lower states, in our DFT code (80 atoms): 254 s on 8 vCPUs (AMD EPYC).", "DD-RSH-CAM relaxation, with a search for lower states, in our DFT code, 4 runs (80 to 81 atoms): 207 to 1,737 s each on 8 vCPUs (AMD EPYC, Intel Xeon).", "DD-RSH-CAM band edges of the host in our DFT code (10 atoms): 16 s on 16 vCPUs (AMD EPYC).", "DD-RSH-CAM relaxation of the host's own cell in our DFT code (10 atoms): 52 s on 8 vCPUs (AMD EPYC).", "DD-RSH-CAM band edges of the host in our DFT code (10 atoms): 79 s on 8 vCPUs (Intel Xeon).", "DD-RSH-CAM relaxation, with a search for lower states, in our DFT code, 8 runs (81 atoms): 22 to 50 s each on one H200.", "HSE06 single point, with a search for lower states, in our DFT code (81 atoms): 15 s on one H200.", "DD-RSH-CAM single point, with a search for lower states, in our DFT code (81 atoms): 12 s on one H200.", "HSE06 single point of a reference in our DFT code (1 atoms): 15 s on 8 vCPUs (AMD EPYC).", "r²SCAN single point, with a search for lower states, in our DFT code, 6 runs (80 to 81 atoms): 29 to 77 s each on 8 vCPUs (AMD EPYC, Intel Xeon).", "r²SCAN single point of a reference in our DFT code (1 atoms): 7 s on 8 vCPUs (Intel Xeon).", "G₀W₀ of the host in our DFT code (10 atoms): 10 s on 16 vCPUs (AMD EPYC).", "G₀W₀ of a doped supercell in our DFT code, 3 runs (81 atoms): 51 to 459 s each on 16 vCPUs (Intel Xeon)."]}